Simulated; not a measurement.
{"formula": "Pb5SeS4", "space_group": "I4/mmm", "property": "relaxed structure and formation energy", "method": {"name": "r²SCAN+rVV10", "program": "dft"}, "notes": ["A learned potential took the relaxation's first steps, and DFT finished it. No distortion of lower symmetry was looked for, except any that an order of spins or orbitals brings, so the crystal may be unstable against one.", "The values with spin–orbit coupling rest on a further run, with no atom moved. All the others leave it out. In our tests on four compounds of Pb, formation energies lay 0.12 eV per atom below measured enthalpies on average without the coupling, and 0.03 below with it.", "The hull is built from a list of measured and predicted phases of these elements, in the same method. Most of those were relaxed by a learned potential and then loosely by DFT, which in a few left the potential's cell as it was.", "Without spin–orbit coupling, which lowers free atoms of Tl, Pb, Bi and Po, the cohesive energy is too high.", "A label such as Pb1 counts that element's sites, in the structure's order.", "The formation energy is relative to fcc Pb, trigonal Se and orthorhombic S₈.", "Its two gaps alone don't show whether spin–orbit coupling has inverted the bands.", "Without spin–orbit coupling, the gap in r²SCAN+rVV10 of a compound of Pb, Bi or Po can be far wider than the real one, as it is in PbTe and Bi₂Te₃.", "With spin–orbit coupling a gap in r²SCAN+rVV10 is usually too narrow, unless the bands are inverted, so it needn't be nearer the real one than the gap without."], "caution": "Some of these results are doubtful; see the notes after them.", "structure": {"cell": {"a": 4.232, "c": 29.909}, "sites": [["Pb", "2a", 0, 0, 0], ["Pb", "4e", 0, 0, 0.2], ["Pb", "4e", 0, 0, 0.3978], ["Se", "2b", 0, 0, 0.5], ["S", "4e", 0, 0, 0.1007], ["S", "4e", 0, 0, 0.2993]], "relaxed_in": "r²SCAN+rVV10", "before_relaxation": {"source": "a calculated one from the Alexandria database", "space_group": "I4/mmm", "cell": {"a": 4.275, "c": 30.22}, "sites": [["Pb", "2a", 0, 0, 0], ["Pb", "4e", 0, 0, 0.2], ["Pb", "4e", 0, 0, 0.3976], ["Se", "2b", 0, 0, 0.5], ["S", "4e", 0, 0, 0.101], ["S", "4e", 0, 0, 0.2994]]}}, "values": {"formation_energy_eV_per_atom": -0.664, "energy_above_hull_meV_per_atom": 6, "cohesive_energy_eV_per_atom": 3.72, "band_gap_eV": 0.53, "gap_is_direct": true, "least_direct_gap_eV": 0.53, "density_g_per_cm3": 7.71, "volume_Å3_per_atom": 26.78, "magnetic_order": "none", "formation_energy_with_spin_orbit_eV_per_atom": -0.549, "band_gap_with_spin_orbit_eV": 0.05, "least_direct_gap_with_spin_orbit_eV": 0.05, "dimensions_of_bonding": 3, "is_polar": false, "nearest_neighbours_Å": {"Pb–S": 2.95, "Pb–Se": 2.99}, "neighbours": {"Pb1": "4 Se at 2.99 Å and 2 S at 3.01 Å [PbSe₄S₂ octahedron]", "Pb2": "6 S (2 at 2.97 and 4 at 2.99 Å) [PbS₆ octahedron]", "Pb3": "5 S (1 at 2.95 and 4 at 2.99 Å) and 1 Se at 3.06 Å [PbS₅Se octahedron]", "Se": "6 Pb (4 at 2.99 and 2 at 3.06 Å)", "S1": "6 Pb (1 at 2.97, 4 at 2.99 and 1 at 3.01 Å)", "S2": "6 Pb (1 at 2.95, 1 at 2.97 and 4 at 2.99 Å)"}, "lowest_mixture_of_other_formulas": [{"formula": "PbS", "space_group": "Fm-3m", "share_of_atoms": 0.8, "formation_energy_eV_per_atom": -0.671, "structure_is_from": "the Materials Project"}, {"formula": "PbSe", "space_group": "Fm-3m", "share_of_atoms": 0.2, "formation_energy_eV_per_atom": -0.669, "structure_is_from": "the Materials Project"}], "energy_above_that_mixture_meV_per_atom": 6}, "notes_on_the_results": {"notes": ["With a gap as narrow as this crystal's, r²SCAN+rVV10 can put the wrong valley lowest, as it does in Ge.", "Through its 4 Se and 2 S, Pb1 shares edges with 12 Pb, and corners with 6 Pb (Pb–S/Se–Pb 180°). Through its 6 S, Pb2 shares edges with 12 Pb, and corners with 6 Pb (Pb–S–Pb 179 to 180°). Through its 1 Se and 5 S, Pb3 shares edges with 12 Pb, and corners with 6 Pb (Pb–S/Se–Pb 178 to 180°).", "Another structure of this formula, one from Alexandria in space group C2/m, lies 3 meV per atom below the crystal, which counts as a tie, and has nearly the same volume.", "No moments survive from a start with parallel spins.", "The band gap is direct, at the zone-boundary point k = (0.5, 0, 0.5). Here k is in the reciprocal axes of the conventional cell."], "on_the_method": {"known_error": "On compounds with a large volume per atom in our tests, it missed measured formation enthalpies by 0.06 eV per atom and volumes by 1.7% on average. Its competing phases and elements may have used any of our builds. Put on one zero, their energies agreed within 0.13 meV per atom in nine of ten, but about one magnetic run in fifty ended in another state."}}, "run_times": {"relaxation_and_ground_state": ["The learned potential PET-MAD, first guess at the structure, which DFT may not use (10 atoms): 14 s on 4 vCPUs (AMD EPYC).", "r²SCAN+rVV10 single point, 2 runs (10 atoms, 49 k-points): 11 s and 21 s (spin-polarised) on 4 vCPUs (Intel Xeon).", "r²SCAN+rVV10 relaxation (10 atoms, 49 k-points, 6 steps): 26 s on 4 vCPUs (Intel Xeon).", "r²SCAN+rVV10 relaxation (10 atoms, 243 k-points, 3 steps): 18 s on 16 vCPUs (Intel Xeon).", "r²SCAN+rVV10 single point with band energies (10 atoms, 128 k-points, bands at 76 k-points): 18 s on 16 vCPUs (Intel Xeon).", "r²SCAN+rVV10 single point with band energies, 2 runs (10 atoms, 128 k-points): 26 s (bands at 24 k-points) and 31 s (bands at 27 k-points) on 4 vCPUs (Intel Xeon).", "r²SCAN+rVV10+SOC single point with band energies, 2 runs (10 atoms, 49 k-points): 17 s (bands at 10 k-points) and 41 s (with a search for the band edges over many further k-points) on 16 vCPUs (Intel Xeon).", "Together these used 34 vCPU-minutes."]}}